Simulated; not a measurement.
{"formula": "MoMn2P", "space_group": "Cmcm", "property": "plasma frequency and Fermi velocity", "method": {"name": "r²SCAN", "program": "The DFT code and BoltzTraP2 26.3.1", "known_error": "In our tests on 28 metals, its plasma frequencies missed the measured ones by 13% in the median and were mostly too high, most of all in the magnets Fe and FeSn, at 1.7 and 2.6 times the measured."}, "notes": ["BoltzTraP2 interpolated the bands from 180 irreducible k-points. The sums over the Fermi surface are at 300 K, without spin–orbit coupling. The plasma frequency is Drude's, unscreened. All electrons are taken to have one mean free path λ, which isn't calculated. Correlations that make electrons heavier are left out.", "These are the figures of the magnetic order that is given, and can change much with that order.", "The remaining notes are on the crystal's structure and ground state.", "r²SCAN can give a metal moments that are too large, or that the real one lacks, and can choose the wrong order."], "values": {"plasma_frequency_eV": 2.33, "rms_fermi_velocity_1e5_m_per_s": 2.08, "resistivity_times_mean_free_path_1e-16_ohm_m2": 20.8, "lowest_plasma_frequency_eV": 1.39, "highest_plasma_frequency_eV": 3.03, "resistivity_times_mean_free_path_along_best_axis_1e-16_ohm_m2": 14.1, "resistivity_times_mean_free_path_along_worst_axis_1e-16_ohm_m2": 53.1}, "structure": {"cell": {"a": 3.348, "b": 8.992, "c": 6.843}, "sites": [["Mo", "4c", 0, 0.0466, 0.25], ["Mn", "8f", 0, 0.3617, 0.0483], ["P", "4c", 0, 0.7654, 0.25]], "relaxed_in": "r²SCAN", "starting_structure": "a calculated one from the Alexandria database"}, "ground_state": {"method": "r²SCAN", "program": "dft", "energy_above_hull_meV_per_atom": 29, "magnetic_order": "antiferromagnetic"}, "notes_on_the_results": {"notes": ["The plasma frequency is 3.03 eV along a, 2.28 along c and 1.39 along b, with a root mean square of 2.33. On their own k-mesh, these sums have 0.62 states per eV and atom at the Fermi level.", "The resistivity times λ is 14.1 × 10⁻¹⁶ Ω m² along a, 18.5 along c and 53.1 along b, with a harmonic mean of 20.8."]}, "run_times": {"this_property": ["r²SCAN single point with band energies, 3 runs (16 atoms, 440 k-points, spin-polarised): from 37 s (bands at 75 k-points) to 60 s (bands at 320 k-points) on 16 vCPUs (AMD EPYC), summing to 2.3 min.", "BoltzTraP2, band interpolation and Boltzmann transport, 2 runs (16 atoms, 20 bands): 4 s (75 irreducible k-points) and 4 s (180 irreducible k-points) on 4 vCPUs (AMD EPYC).", "Together these used 38 vCPU-minutes."]}}